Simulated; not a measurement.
{"formula": "BiGeTe3", "space_group": "P2_1/m", "property": "one free layer's structure and bands, and the energy to peel it off the crystal", "method": {"name": "r²SCAN+rVV10", "program": "dft", "known_error": "In our tests its exfoliation energies lay within the wide scatter of measurements for three crystals and 35% under the one measurement for a fourth, and of gapless layers only graphene has been compared, whose work function it put 0.3 eV too low."}, "notes": ["The layer's values leave out spin–orbit coupling.", "The shortest contact between the crystal's layers is Te–Te.", "The layer was relaxed with about 14 Å of vacuum between its images, keeping its symmetry, and wasn't tested for distortions or unstable vibrations. Its cell is converged to about 0.3% by its stress, with any steps made between relaxations in fixed cells.", "The space group and the ground state are the bulk crystal's, as are the sizes of the errors in the later notes, though their warnings about the method hold for the layer too."], "caution": "Some of these results are doubtful; see the notes after them.", "structure": {"free_layer": {"layer_group_in_its_standard_setting": "p2_1/m11", "cell": {"a": 4.056, "b": 7.301, "gamma": 90.0}, "columns": ["element", "x", "y", "height_Å"], "atoms": [["Bi", 0.25, 0.9123, -1.859], ["Bi", 0.75, 0.0877, 1.859], ["Ge", 0.75, 0.3898, -2.309], ["Ge", 0.25, 0.6102, 2.309], ["Te", 0.75, 0.0814, -3.791], ["Te", 0.25, 0.5623, -3.694], ["Te", 0.25, 0.2713, -0.177], ["Te", 0.75, 0.7287, 0.177], ["Te", 0.75, 0.4377, 3.694], ["Te", 0.25, 0.9186, 3.791]], "relaxed_in": "r²SCAN+rVV10"}, "bulk_crystal": {"cell": {"a": 7.369, "b": 4.069, "c": 10.557, "beta": 86.23}, "sites": [["Bi", "2e", 0.0712, 0.25, 0.1748], ["Ge", "2e", 0.4111, 0.25, 0.7813], ["Te", "2e", 0.1155, 0.25, 0.6409], ["Te", "2e", 0.4034, 0.25, 0.3493], ["Te", "2e", 0.7285, 0.25, 1.0155]], "relaxed_in": "r²SCAN+rVV10", "starting_structure": "a calculated one from the Alexandria database"}}, "values": {"exfoliation_energy_meV_per_Å2": 21.9, "exfoliation_energy_meV_per_atom": 66, "exfoliation_energy_from_a_better_stacking_meV_per_Å2": 22.6, "layer_band_gap_eV": 0.0, "layer_states_at_fermi_level_per_eV_per_atom": 0.34, "layer_work_function_eV": 5.15, "layer_magnetic_order": "none", "layer_thickness_between_outermost_nuclei_Å": 7.58, "layer_strain_when_freed_percent": {"least": -0.9, "greatest": -0.3}, "layer_spacing_in_the_crystal_Å": 10.53, "shortest_contact_between_layers_Å": 3.62}, "ground_state": {"method": "r²SCAN+rVV10", "program": "dft", "energy_above_hull_meV_per_atom": 84, "magnetic_order": "none"}, "notes_on_the_results": {"notes": ["By an estimate from runs of rigid layers, the crystal would gain 0.8 meV/Å² by sliding its layers to another stacking.", "The remaining notes are on the crystal's structure and ground state.", "The crystal's relaxation moved far from the starting structure.", "The crystal lies 84 meV per atom above another structure of this formula, one built by analogy with a form of SnGeTe₃, in space group P-31m."]}, "run_times": {"this_property": ["r²SCAN+rVV10 single point, 11 runs (10 atoms): from 13 s (112 k-points, cell with vacuum) to 47 s (784 k-points) on 16 vCPUs (AMD EPYC), summing to 6.0 min.", "r²SCAN+rVV10 relaxation in a fixed cell, 4 runs (10 atoms, 112 k-points, cell with vacuum): from 19 s (4 steps) to 33 s (5 steps) on 16 vCPUs, summing to 1.7 min.", "r²SCAN+rVV10 single point with band energies (10 atoms, 112 k-points, bands at 114 k-points, cell with vacuum): 26 s on 16 vCPUs (AMD EPYC).", "Together these used 2.2 vCPU-hours."]}}